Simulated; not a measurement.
{"formula": "BiCuPdSe3", "space_group": "P2_12_12_1", "property": "band gap under pressure", "method": {"name": "r²SCAN, from cells of slightly less and more volume with the shape and atoms relaxed, at 0 K", "program": "dft", "known_error": "In our tests of r²SCAN on nine mostly stiff crystals without moments, the gap's dE/d ln V was on average 1.0 eV from the measured one and its dE/dP 7 meV per GPa, though a soft crystal's error per GPa can be many times that."}, "notes": ["The slopes leave out spin–orbit coupling, which can change them.", "The remaining notes are on the crystal's structure and ground state.", "r²SCAN puts Cu's and Ag's filled d levels too high, so such a compound's gap is typically 0.6 to 1.1 eV too narrow, and can close."], "caution": "Some of these results are doubtful; see the notes after them.", "structure": {"cell": {"a": 5.125, "b": 8.054, "c": 13.437}, "sites": [["Bi", "4a", 0.0879, 0.1216, 0.1326], ["Cu", "4a", 0.0301, 0.1147, 0.4393], ["Pd", "4a", 0.0068, 0.6342, 0.7503], ["Se", "4a", 0.2284, 0.1331, 0.9124], ["Se", "4a", 0.2331, 0.6331, 0.9142], ["Se", "4a", 0.2463, 0.3822, 0.7026]], "relaxed_in": "r²SCAN", "starting_structure": "a measured one from the Crystallography Open Database"}, "values": {"gap_slope_with_pressure_meV_per_GPa": 10.7, "gap_slope_with_log_volume_eV": -0.48, "least_direct_gap_slope_with_log_volume_eV": -0.4, "hydrostatic_bulk_modulus_GPa": 45.2}, "ground_state": {"method": "r²SCAN", "program": "dft", "energy_above_hull_meV_per_atom": 0, "band_gap_eV": 0.48, "band_gap_with_spin_orbit_eV": 0.39, "magnetic_order": "none"}, "notes_on_the_results": {"notes": ["With 2% less and more volume (steps of 0.02 in ln V), and the shape and atoms relaxed, the pressure changes by +0.96 and −0.84 GPa, which is a bulk modulus of 45.2 GPa. Each 1% of volume changes a by 0.69%, b by 0.23% and c by 0.09%.", "The r²SCAN gap changes by +13 meV when squeezed and by −6 meV when stretched, so dE/d ln V is −0.48 eV and dE/dP is 10.7 meV per GPa. The two sides differ, so that slope is rough.", "The least direct gap changes by +11 meV when squeezed and by −5 meV when stretched, so its dE/d ln V is −0.40 eV and its dE/dP is 8.8 meV per GPa. The two sides differ, so that slope is rough.", "A slope of under 1 eV in the volume is within the method's error, so even its sign is unsure.", "The remaining notes are on the crystal's structure and ground state.", "The ground state's band edges weren't searched for again with spin–orbit coupling, so its gap with that may be too wide."]}, "run_times": {"this_property": ["r²SCAN relaxation in a fixed cell, 6 runs (24 atoms, 72 k-points): from 33 s (1 step) to 1.8 min (6 steps) on 16 vCPUs (AMD EPYC), summing to 7.9 min.", "r²SCAN single point with band energies, 3 runs (24 atoms, bands at 30 k-points): from 34 s to 35 s (both of those: 40 k-points) on 16 vCPUs (AMD EPYC), summing to 1.7 min.", "Together these used 2.6 vCPU-hours."]}}